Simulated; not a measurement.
{"formula": "Zr", "space_group": "P6_3/mmc", "property": "sound speeds, the Debye temperature, and rough estimates of the thermal conductivity", "method": {"name": "Christoffel's equation for sound, starting from the crystal as relaxed in RPBE", "program": "dft", "run_in": "RPBE", "by_quantity": ["Debye temperature, longitudinal speed of sound, transverse speed of sound: RPBE, from the elastic constants"], "in_general": "The elastic constants, from strained cells in the ground state's own method, give the speeds and the Debye temperature. Cahill's model gives the conductivity of a glass, and Slack's formula a rough one for the crystal, with no scattering calculated and the anharmonicity guessed from Poisson's ratio. In our test on 51 measured crystals, with r²SCAN's elastic constants, Slack's was typically off by a factor of 2.6, either way. The ground state's own program gives the stresses. Our own scripts fit the elastic constants to them, and apply the published formulas."}, "values": {"longitudinal_sound_speed_of_a_polycrystal_in_km/s": 4.67, "shear_sound_speed_of_a_polycrystal_in_km/s": 2.4, "Debye_mean_of_the_sound_speeds_in_km/s": 2.68, "highest_sound_speed_in_any_direction_in_km/s": 5.0, "lowest_sound_speed_in_any_direction_in_km/s": 2.13, "acoustic_impedance_of_a_polycrystal_in_MRayl": 29.5, "Debye_temperature_from_the_elastic_constants_in_K": 276, "least_lattice_thermal_conductivity_at_300_K_by_Cahill's_model_in_W/(m_K)": 0.59, "lattice_thermal_conductivity_at_300_K_by_Slack's_formula_in_W/(m_K)": null}, "structure": {"cell": {"a": 3.26, "c": 5.206}, "sites": [["Zr", "2c", "1/3", "2/3", 0.25]], "relaxed_in": "RPBE", "starting_structure": "a measured one from the Crystallography Open Database"}, "notes_on_the_results": {"notes": ["Sound, from the elastic constants by the DFT code's RPBE: in a polycrystal 4.67 km/s lengthwise and 2.40 in shear, from a bulk modulus of 89.3 GPa, a shear modulus of 36.3 GPa and a density of 6.32 g/cm³. Its acoustic impedance is 29.5 MRayl.", "The three waves' speeds in km/s are 4.73, 2.56 and 2.13 along a; 5.00, 2.13 and 2.13 along c. Over all directions they range from 2.13 to 5.00.", "Debye temperature: 276 K, from a mean speed of 2.68 km/s, which is over the single crystal's directions and weights the slowest waves most.", "Cahill's model gives 0.59 W/(m K) at 300 K for the conductivity that its lattice would have as a glass, which is roughly the least that it could have.", "In RPBE it is a metal, whose electrons carry and scatter heat, so Slack's estimate is left out."]}, "run_times": {"this_calculation": ["RPBE relaxation in a fixed cell for the elastic constants, 2 runs (2 atoms, 10,000 k-points, 1 step): 4 s each on 4 vCPUs (AMD EPYC).", "RPBE relaxation in a fixed cell for the elastic constants, 2 runs (2 atoms, 10,000 k-points, 3 steps): 23 to 30 s each on 16 vCPUs (Intel Xeon).", "Together these used 15 vCPU-minutes."]}}